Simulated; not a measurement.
{"series": "Ions by the loss of O from Ru(O)Hₙ, in the gas", "what_changes": "the number of H ligands, n", "about": "These values are gathered from the members' own records, and the series may have further members that aren't given here. A pair of members is compared in the methods that have both. The methods disagree on it if two put it in opposite orders, each by more than any stated margin, and it's otherwise too close to tell if one is within that margin. Signs are counted likewise. A percentage is null where the mean size is within the margin. Agreement between methods doesn't show that they're right.", "quantities": [{"quantity": "the threshold at 0 K of dissociative attachment, with the electron on what is lost, in eV", "methods_and_checks": ["A threshold is the least energy that an electron has to bring for the parts at rest, with no barrier or resonance calculated, and a negative one means that the step gives out energy. Single points in PySCF, in a triple-zeta basis with diffuse functions (quadruple zeta for CCSD(T)), on ωB97X-D3(BJ) structures, with a shared spin–orbit shift and, unless the value is vertical, zero-point energy. A member may never have been made. Each ion has the lowest form that any start reached. Other isomers weren't searched for, and may lie lower. Thresholds of attachment aren't checked against measurements."], "members": [{"member": "e⁻ + RuO → Ru + O⁻", "note": "One determinant may give only part of the spin–orbit lowering of the free Ru, so thresholds that produce it may be too high.", "ωB97M-V": 3.19, "PBE0-D3(BJ)": 3.3, "r²SCAN-D4": 3.75, "B2GP-PLYP-D3(BJ)": 3.58, "CCSD(T)": 3.45}, {"member": "e⁻ + Ru(O)H → RuH + O⁻", "note": "ωB97M-V is 0.36 eV from CCSD(T) for this value, so the main value is unsure.", "ωB97M-V": 3.24, "PBE0-D3(BJ)": 3.42, "r²SCAN-D4": 3.86, "B2GP-PLYP-D3(BJ)": 3.73, "CCSD(T)": 3.59}, {"member": "e⁻ + Ru(O)H2 → RuH2 + O⁻", "note": "ωB97M-V is 0.39 eV from CCSD(T) for this value, so the main value is unsure.", "ωB97M-V": 3.36, "PBE0-D3(BJ)": 3.57, "r²SCAN-D4": 4.01, "B2GP-PLYP-D3(BJ)": 3.93, "CCSD(T)": 3.75}], "agreement": {"margin": 0.05, "all methods": {"on_each_member's_sign": {"agree": 3, "disagree": 0}, "on_each_pair's_order": {"agree": 2, "disagree": 0, "too_close_to_tell": 1}}, "PBE0-D3(BJ) against ωB97M-V": {"on_each_member's_sign": {"agree": 3, "disagree": 0}, "on_each_pair's_order": {"agree": 2, "disagree": 0, "too_close_to_tell": 1}, "mean_difference": 0.167, "mean_absolute_difference_as_percent_of_the_mean_size": 5.1, "mean_absolute_difference_in_changes_between_members_as_percent_of_their_mean_size": 58.8}, "r²SCAN-D4 against ωB97M-V": {"on_each_member's_sign": {"agree": 3, "disagree": 0}, "on_each_pair's_order": {"agree": 2, "disagree": 0, "too_close_to_tell": 1}, "mean_difference": 0.61, "mean_absolute_difference_as_percent_of_the_mean_size": 18.7, "mean_absolute_difference_in_changes_between_members_as_percent_of_their_mean_size": 52.9}, "B2GP-PLYP-D3(BJ) against ωB97M-V": {"on_each_member's_sign": {"agree": 3, "disagree": 0}, "on_each_pair's_order": {"agree": 2, "disagree": 0, "too_close_to_tell": 1}, "mean_difference": 0.483, "mean_absolute_difference_as_percent_of_the_mean_size": 14.8, "mean_absolute_difference_in_changes_between_members_as_percent_of_their_mean_size": 105.9}, "CCSD(T) against ωB97M-V": {"on_each_member's_sign": {"agree": 3, "disagree": 0}, "on_each_pair's_order": {"agree": 2, "disagree": 0, "too_close_to_tell": 1}, "mean_difference": 0.333, "mean_absolute_difference_as_percent_of_the_mean_size": 10.2, "mean_absolute_difference_in_changes_between_members_as_percent_of_their_mean_size": 76.5}}}, {"quantity": "the threshold at 0 K of dissociative ionisation, in eV", "methods_and_checks": ["A threshold is the least energy that an electron has to bring for the parts at rest, with no barrier or resonance calculated, and a negative one means that the step gives out energy. Single points in PySCF, in a triple-zeta basis with diffuse functions (quadruple zeta for CCSD(T)), on ωB97X-D3(BJ) structures, with a shared spin–orbit shift and, unless the value is vertical, zero-point energy. A member may never have been made. Each ion has the lowest form that any start reached. Other isomers weren't searched for, and may lie lower. The check that follows covers only the members that are marked as within it. On 16 measured thresholds of dissociative ionisation (of halomethanes, three hydrides and three carbonyls), ωB97M-V is off by a mean of 0.25 eV (2.1%), which passes the limit of 3% that was set beforehand, as do its trends."], "members": [{"member": "e⁻ + RuO → Ru⁺ + O + 2 e⁻", "note": "ωB97M-V is 0.51 eV from CCSD(T) for this value, so the main value is unsure. CCSD(T) is unsure, since its triples move it by 0.78 eV for this value. Its own record has more doubts.", "ωB97M-V": 11.54, "PBE0-D3(BJ)": 11.98, "r²SCAN-D4": 12.75, "B2GP-PLYP-D3(BJ)": 12.1, "CCSD(T)": 12.05}, {"member": "e⁻ + Ru(O)H → RuH⁺ + O + 2 e⁻", "note": "The methods disagree on the spin of RuH⁺: the triplet is lower in ωB97M-V, by up to 0.20 eV. The relaxed RuH⁺ is taken as the quintet in every method. CCSD(T) is unsure, since its triples move it by 0.83 eV for this value.", "ωB97M-V": 12.93, "PBE0-D3(BJ)": 13.06, "r²SCAN-D4": 13.68, "B2GP-PLYP-D3(BJ)": 13.3, "CCSD(T)": 13.14}, {"member": "e⁻ + Ru(O)H2 → RuH2⁺ (rearranged) + O + 2 e⁻", "note": "RuH2⁺ has 1 new H–H contact at a bonding distance (0.82 Å). So this value isn't comparable with an intact ion's. ωB97M-V is 0.41 eV from CCSD(T) for this value, so the main value is unsure. CCSD(T) is unsure, since its triples move it by 0.94 eV for this value.", "ωB97M-V": 12.15, "PBE0-D3(BJ)": 12.39, "r²SCAN-D4": 13.19, "B2GP-PLYP-D3(BJ)": 12.65, "CCSD(T)": 12.56}], "agreement": {"margin": 0.05, "all methods": {"on_each_member's_sign": {"agree": 3, "disagree": 0}, "on_each_pair's_order": {"agree": 3, "disagree": 0}}, "PBE0-D3(BJ) against ωB97M-V": {"on_each_member's_sign": {"agree": 3, "disagree": 0}, "on_each_pair's_order": {"agree": 3, "disagree": 0}, "mean_difference": 0.27, "mean_absolute_difference_as_percent_of_the_mean_size": 2.2, "mean_absolute_difference_in_changes_between_members_as_percent_of_their_mean_size": 22.3}, "r²SCAN-D4 against ωB97M-V": {"on_each_member's_sign": {"agree": 3, "disagree": 0}, "on_each_pair's_order": {"agree": 3, "disagree": 0}, "mean_difference": 1.0, "mean_absolute_difference_as_percent_of_the_mean_size": 8.2, "mean_absolute_difference_in_changes_between_members_as_percent_of_their_mean_size": 33.1}, "B2GP-PLYP-D3(BJ) against ωB97M-V": {"on_each_member's_sign": {"agree": 3, "disagree": 0}, "on_each_pair's_order": {"agree": 3, "disagree": 0}, "mean_difference": 0.477, "mean_absolute_difference_as_percent_of_the_mean_size": 3.9, "mean_absolute_difference_in_changes_between_members_as_percent_of_their_mean_size": 13.7}, "CCSD(T) against ωB97M-V": {"on_each_member's_sign": {"agree": 3, "disagree": 0}, "on_each_pair's_order": {"agree": 3, "disagree": 0}, "mean_difference": 0.377, "mean_absolute_difference_as_percent_of_the_mean_size": 3.1, "mean_absolute_difference_in_changes_between_members_as_percent_of_their_mean_size": 21.6}}}, {"quantity": "the threshold at 0 K of dissociative attachment, with the electron on what remains, in eV", "methods_and_checks": ["A threshold is the least energy that an electron has to bring for the parts at rest, with no barrier or resonance calculated, and a negative one means that the step gives out energy. Single points in PySCF, in a triple-zeta basis with diffuse functions (quadruple zeta for CCSD(T)), on ωB97X-D3(BJ) structures, with a shared spin–orbit shift and, unless the value is vertical, zero-point energy. A member may never have been made. Each ion has the lowest form that any start reached. Other isomers weren't searched for, and may lie lower. Thresholds of attachment aren't checked against measurements."], "members": [{"member": "e⁻ + RuO → Ru⁻ + O", "note": "One determinant may give only part of the spin–orbit lowering of the free Ru⁻, so thresholds that produce it may be too high.", "ωB97M-V": 3.71, "PBE0-D3(BJ)": 3.89, "r²SCAN-D4": 4.4, "B2GP-PLYP-D3(BJ)": 4.09, "CCSD(T)": 3.81}, {"member": "e⁻ + Ru(O)H → RuH⁻ + O", "note": "In ωB97M-V, RuH⁻ is a mixture of spins (⟨S²⟩ is 2.32, against 2.00 for a pure triplet), and no energy is corrected for that.", "ωB97M-V": 4.04, "PBE0-D3(BJ)": 4.19, "r²SCAN-D4": 4.64, "B2GP-PLYP-D3(BJ)": 4.6, "CCSD(T)": 4.25}, {"member": "e⁻ + Ru(O)H2 → RuH2⁻ + O", "note": "CCSD(T) is unsure, since its triples move it by 0.74 eV for this value.", "ωB97M-V": 3.77, "PBE0-D3(BJ)": 4.07, "r²SCAN-D4": 4.65, "B2GP-PLYP-D3(BJ)": 4.33, "CCSD(T)": 4.07}], "agreement": {"margin": 0.05, "all methods": {"on_each_member's_sign": {"agree": 3, "disagree": 0}, "on_each_pair's_order": {"agree": 2, "disagree": 0, "too_close_to_tell": 1}}, "PBE0-D3(BJ) against ωB97M-V": {"on_each_member's_sign": {"agree": 3, "disagree": 0}, "on_each_pair's_order": {"agree": 3, "disagree": 0}, "mean_difference": 0.21, "mean_absolute_difference_as_percent_of_the_mean_size": 5.5, "mean_absolute_difference_in_changes_between_members_as_percent_of_their_mean_size": 45.5}, "r²SCAN-D4 against ωB97M-V": {"on_each_member's_sign": {"agree": 3, "disagree": 0}, "on_each_pair's_order": {"agree": 2, "disagree": 0, "too_close_to_tell": 1}, "mean_difference": 0.723, "mean_absolute_difference_as_percent_of_the_mean_size": 18.8, "mean_absolute_difference_in_changes_between_members_as_percent_of_their_mean_size": 84.8}, "B2GP-PLYP-D3(BJ) against ωB97M-V": {"on_each_member's_sign": {"agree": 3, "disagree": 0}, "on_each_pair's_order": {"agree": 3, "disagree": 0}, "mean_difference": 0.5, "mean_absolute_difference_as_percent_of_the_mean_size": 13.0, "mean_absolute_difference_in_changes_between_members_as_percent_of_their_mean_size": 54.5}, "CCSD(T) against ωB97M-V": {"on_each_member's_sign": {"agree": 3, "disagree": 0}, "on_each_pair's_order": {"agree": 3, "disagree": 0}, "mean_difference": 0.203, "mean_absolute_difference_as_percent_of_the_mean_size": 5.3, "mean_absolute_difference_in_changes_between_members_as_percent_of_their_mean_size": 60.6}}}]}